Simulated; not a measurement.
{"material": "amorphous As₁₂Ge₈S₈₀", "family": "infrared chalcogenide glasses", "design": {"base": "S", "second": "As", "second_percent": 12, "third": "Ge", "third_percent": 8, "fourth": null, "fourth_percent": 0}, "nominal_atomic_percent": {"As": 12.0, "Ge": 8.0, "S": 80.0}, "method": "One cell of this glass, which learned potentials quenched from the melt and DFT then relaxed. One cell's values scatter about the glass's. The melts were cooled under a load, which was chosen to bring six trial glasses near their measured densities. So fast a quench leaves more disorder than a real glass has, and the composition may really crystallise or unmix. VASP then calculated the cells in r²SCAN+rVV10 at one k-point, without spin. A learned potential proposes how the ions follow a strain or a field, and directions in which it slides are pinned. That can leave one cell's modulus a fifth too high. The moduli are Voigt's averages, an upper bound. Neighbours are counted within 0.4 Å of the sum of their covalent radii but not across four-membered rings, and their means are over the atoms. The mean bond length averages each kind of bond's median. The formation energy is from the elements' crystals and molecules, with no correction. The electrons' responses are plain r²SCAN's. The spectrum is of independent electrons on a finer mesh, with the empty bands raised by HSE06's shift. Tauc's line is fitted where α is 100,000 to 400,000 per cm. The index is at 1550 nm, from that spectrum alone. The index leaves out the defects' absorption, below the Tauc gap or under 0.25 eV in r²SCAN. A nearly gapless cell's index can be a fifth from the others'.", "check_against_measurements": {"summary": "Against measurements on chalcogenide films and glasses, this method's mean error, and its root-mean-square error in a change, were: density 3% low and 4% (32 cases, and 1 with no value); Young's modulus 14% low and 20% (32 cases); index 7% high and 11% (18 cases); dielectric constant κ 4% high and 24% (8 cases, and 2 with no value); Tauc gap 22% low and 29% (27 cases). Over amorphous materials of all sorts, they were 1% high and 2% for 50 bond lengths, and 1% high and 13% for 53 coordination numbers. Between like materials the Tauc gap did no better than predicting no change. There were too few cases to judge dielectric constant κ. No formation energy or thermal conductivity was compared.", "properties": {"density": {"bar": "met", "least_change_taken_as_resolved": "10%"}, "Young's modulus": {"bar": "missed, with an error in a change of 20%, against a bar of 13% and 44% for predicting no change", "least_change_taken_as_resolved": "22%"}, "refractive index": {"bar": "missed, with an error in a change of 11%, against a bar of 3.5% and 22% for predicting no change", "least_change_taken_as_resolved": "13%"}, "mean bond length": {"bar": "missed, with an error in a change of 2.7% among films, against a bar of 2% and 22% for predicting no change", "least_change_taken_as_resolved": "4%"}, "mean coordination number": {"bar": "missed, with an error in a change of 13% (15% among films), against a bar of 10% and 69% for predicting no change", "least_change_taken_as_resolved": "17%"}}, "failed": {"Tauc gap, between like materials": "an error in a change of 29%, against a bar of 9% and 24% for predicting no change"}}, "atoms_in_the_cell": {"As": 12, "Ge": 8, "S": 80}, "density_g_per_cm3": 2.474, "youngs_modulus_gpa": 7.748, "mean_coordination": 2.28, "mean_bond_length_angstrom": 2.176, "formation_energy_ev_per_atom": -0.056, "static_dielectric_constant": 5.394, "refractive_index": 2.127, "tauc_gap_ev": 2.31, "bulk_modulus_gpa": 9.502, "shear_modulus_gpa": 2.84, "electronic_dielectric_constant": 4.545, "hse06_gap_between_levels_at_gamma_ev": 2.516, "failures": [], "structure_from_the_learned_potential": {"cubic_cell_side_angstrom": 13.748, "positions_angstrom": {"As": [[9.001, 13.318, 7.444], [10.159, 11.348, 4.744], [5.088, 6.938, 11.215], [1.639, 2.679, 11.097], [5.872, 1.104, 7.96], [11.049, 4.829, 10.52], [7.934, 10.126, 2.189], [0.367, 10.774, 1.026], [11.827, 9.935, 12.338], [5.056, 5.83, 0.356], [5.442, 6.007, 3.633], [5.503, 4.446, 9.048]], "Ge": [[0.025, 0.136, 9.036], [4.667, 9.022, 8.41], [7.994, 3.69, 3.27], [9.714, 1.696, 0.843], [10.716, 1.935, 4.068], [7.094, 11.058, 7.909], [6.894, 1.184, 12.726], [12.122, 4.094, 6.242]], "S": [[8.568, 11.974, 9.262], [11.794, 12.87, 8.991], [12.316, 10.873, 9.278], [2.871, 10.518, 3.716], [5.611, 11.794, 13.089], [1.545, 12.53, 10.004], [2.689, 1.26, 7.99], [3.419, 9.39, 2.069], [7.54, 8.933, 7.363], [6.787, 10.138, 12.795], [0.561, 4.189, 6.74], [1.229, 7.061, 1.126], [3.553, 0.503, 4.355], [8.582, 10.371, 0.004], [12.471, 6.568, 10.349], [8.092, 1.53, 8.037], [9.799, 1.214, 11.3], [6.597, 8.088, 9.057], [4.901, 13.002, 3.538], [11.694, 3.938, 4.061], [3.849, 5.24, 10.347], [13.399, 11.252, 5.491], [8.517, 1.856, 4.412], [5.178, 2.296, 9.748], [0.644, 1.673, 3.511], [9.315, 5.954, 9.588], [1.894, 7.445, 8.044], [0.119, 9.023, 11.825], [11.057, 1.857, 12.789], [2.736, 8.662, 9.495], [1.165, 1.528, 13.009], [11.499, 9.806, 7.745], [6.618, 5.826, 12.448], [1.227, 0.181, 7.115], [9.345, 5.344, 7.629], [13.051, 9.463, 6.425], [12.21, 5.573, 1.153], [4.998, 11.184, 8.655], [1.424, 10.244, 12.81], [2.735, 7.449, 2.431], [13.122, 12.681, 0.324], [11.738, 0.868, 5.742], [10.046, 5.441, 12.54], [12.299, 12.171, 12.266], [9.568, 9.129, 4.745], [4.628, 11.175, 4.526], [8.779, 5.556, 4.232], [9.525, 8.622, 2.773], [1.834, 0.108, 3.111], [3.875, 7.489, 13.002], [13.461, 2.129, 9.941], [6.408, 6.935, 1.807], [0.672, 4.54, 12.092], [5.25, 2.583, 13.339], [4.118, 1.303, 0.739], [4.334, 8.303, 6.293], [4.314, 4.138, 7.136], [9.004, 3.763, 1.292], [8.029, 0.268, 0.659], [0.543, 5.66, 10.354], [2.965, 0.212, 9.959], [13.214, 6.814, 2.322], [6.002, 13.184, 11.617], [12.246, 11.293, 3.793], [11.162, 6.009, 6.922], [2.459, 4.239, 4.018], [2.81, 0.336, 13.252], [8.185, 2.46, 11.398], [7.086, 6.288, 5.133], [7.329, 12.384, 6.158], [2.286, 8.583, 6.385], [11.1, 6.828, 13.508], [9.134, 11.946, 2.849], [1.365, 3.365, 2.529], [12.2, 9.653, 0.768], [11.254, 2.24, 7.206], [5.693, 2.826, 6.402], [11.263, 0.899, 2.217], [5.783, 3.811, 3.157], [1.252, 5.39, 5.217]]}}, "structure_relaxed_by_dft": {"cubic_cell_side_angstrom": 13.951, "positions_angstrom": {"As": [[9.004, 13.587, 7.423], [10.522, 11.595, 4.784], [5.357, 6.961, 11.47], [1.693, 2.452, 11.323], [5.889, 1.152, 8.038], [11.231, 5.057, 10.549], [8.371, 10.34, 2.245], [0.362, 11.369, 0.97], [12.234, 9.952, 12.6], [5.024, 6.02, 0.495], [5.388, 6.001, 3.827], [5.582, 4.435, 9.266]], "Ge": [[13.84, 0.159, 9.15], [4.751, 9.081, 8.419], [8.12, 3.885, 3.289], [9.866, 1.795, 0.96], [10.87, 2.201, 4.237], [7.035, 11.309, 7.774], [7.046, 1.17, 12.984], [12.442, 4.404, 6.288]], "S": [[8.421, 12.259, 9.214], [11.795, 13.218, 8.987], [12.147, 11.245, 9.487], [2.641, 10.271, 3.753], [5.848, 11.973, 13.508], [1.413, 12.569, 9.774], [2.575, 1.389, 8.226], [2.828, 9.4, 1.924], [7.605, 9.194, 7.258], [6.968, 10.297, 13.188], [0.733, 4.453, 6.612], [1.184, 6.736, 0.933], [3.651, 0.088, 4.414], [8.85, 10.544, 0.026], [12.887, 6.566, 10.878], [8.115, 1.609, 8.012], [9.948, 1.124, 11.639], [6.792, 8.317, 8.969], [4.779, 12.705, 3.419], [11.872, 4.191, 4.14], [4.056, 5.215, 10.698], [13.691, 11.613, 5.726], [8.665, 2.131, 4.541], [5.236, 2.227, 9.879], [0.695, 1.413, 3.788], [9.754, 6.467, 9.553], [1.97, 7.389, 8.38], [0.421, 9.585, 11.945], [11.163, 1.948, 13.071], [2.929, 8.708, 9.688], [1.332, 1.398, 13.329], [11.706, 10.111, 7.855], [6.735, 5.916, 12.93], [1.029, 0.582, 7.228], [9.791, 5.937, 7.575], [13.481, 9.902, 6.831], [12.24, 5.391, 1.001], [4.909, 11.298, 8.452], [1.432, 11.087, 12.893], [2.613, 7.297, 2.199], [12.865, 12.954, 0.294], [11.844, 1.202, 5.998], [10.065, 5.512, 12.543], [12.241, 12.257, 12.431], [9.832, 9.38, 4.795], [4.507, 10.878, 4.374], [8.772, 5.84, 4.177], [9.96, 8.849, 2.841], [1.795, 13.751, 3.368], [4.001, 7.616, 13.14], [13.604, 1.951, 10.409], [6.17, 7.207, 2.055], [0.889, 4.353, 12.353], [5.367, 2.543, 13.613], [4.305, 1.224, 0.823], [4.302, 8.145, 6.405], [4.292, 4.219, 7.408], [9.136, 3.886, 1.3], [8.191, 0.339, 0.779], [0.665, 5.527, 10.654], [2.881, 13.933, 9.975], [13.344, 6.563, 2.122], [6.143, 13.314, 11.963], [12.655, 11.353, 3.976], [11.705, 6.421, 6.95], [2.482, 4.065, 3.818], [2.982, 0.232, 13.549], [8.303, 2.343, 11.537], [7.104, 6.311, 5.255], [7.378, 12.664, 6.05], [2.261, 8.35, 6.613], [11.078, 6.746, 13.714], [9.635, 12.167, 2.827], [1.251, 3.013, 2.572], [12.758, 9.765, 0.808], [11.444, 2.682, 7.375], [5.578, 2.935, 6.523], [11.436, 1.109, 2.4], [5.899, 3.896, 3.132], [1.412, 5.415, 4.921]]}}, "run_times": ["melt and quench on a learned NEP in LAMMPS, and an anneal on PET-MAD-S 1.6, 6 runs (100 atoms): 832 to 1,259 s each on 4 vCPUs (AMD EPYC, Intel Xeon).", "r²SCAN+rVV10 relaxation in VASP, 6 runs (100 atoms): 391 to 754 s each on 16 vCPUs (AMD EPYC, Intel Xeon).", "r²SCAN response to a field in VASP, 4 runs (100 atoms): 933 to 1,790 s each on 16 vCPUs (AMD EPYC, Intel Xeon).", "r²SCAN+rVV10 force constants in VASP, 4 runs (100 atoms): 404 to 683 s each on 16 vCPUs (AMD EPYC, Intel Xeon).", "r²SCAN+rVV10 elastic constants in VASP, 6 runs (100 atoms): 658 to 1,173 s each on 16 vCPUs (AMD EPYC, Intel Xeon).", "HSE06 levels in VASP, 4 runs (100 atoms): 168 to 207 s each on 16 vCPUs (AMD EPYC, Intel Xeon).", "r²SCAN optical spectrum in VASP, 4 runs (100 atoms): 363 to 850 s each on 16 vCPUs (AMD EPYC, Intel Xeon)."]}